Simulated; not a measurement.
{"material": "amorphous SiO₂/largely crystalline HfO₂ with an oxide layer of 75% La and 25% Zr", "family": "dipole layers between amorphous silica and largely crystalline hafnia", "design": {"dopant": "La", "codopant": "Zr", "share": 25}, "added_cations_1e14_per_cm2": {"La": 5.44, "Zr": 1.81}, "method": "Learned potentials made this structure. NEP89 quenched the two films, and PET-MAD relaxed them, and then, with every mass set to 25 u, melted the middle of the stack at 5000 K, held it at 3200 K for 4.5 ps, cooled it to 1400 K in 9 ps and then to 100 K, and relaxed it. r²SCAN at 500 eV (PAW, Γ point, dipole correction) then relaxed it for up to 12 steps, towards 0.12 eV/Å. Atoms tagged 0 stayed where the potentials put them, and those tagged 2 moved as one body. The undoped stacks' and crystalline oxides' values were calculated beforehand in the DFT code, with the same PAW files. A threshold shift is the vacuum step of a blank, which is the same stack with a layer of HfO₂, less this stack's.", "check_against_measurements": "This method missed its check: for six elements, differences between mean shifts were 0.32 V off, where 0.25 was allowed and predicting no change gives 0.44. That supports a large change's direction, and not its size. The other quantities are unchecked. No measured shift was compared for Zr.", "limits": "There is no silicon channel, gate metal or fixed charge, and the layer was put at the interface by hand. The potentials have no explicit long-range electrostatics. PET-MAD's energies favour large dipoles more than r²SCAN's do, so it probably exaggerates differences between layers. The slab's free faces can set its gap. The melt's height is fixed by an assumed volume for each oxide, which the added thickness mostly repeats.", "note": "This is one small glass. Its step scatters from glass to glass by 0.6 to 1.2 V, depending on the layer, so only the mean of many is a prediction. A state's shares are as the DFT code divides it among the atoms, and another division would give other shares.", "zero_of_the_shifts": "The blank only adds HfO₂ to HfO₂, which should shift nothing, yet its vacuum step lies 0.26 ± 0.05 V from that of the stack with no layer, for an unknown cause. So the zero of these shifts is unsure by about that much, and those from the blank were mostly more negative than the measured ones.", "threshold_shift_of_all_cells_V": {"mean": -0.582, "standard_error": 0.071, "cells": 128, "mean_from_the_stack_with_no_layer": -0.317}, "r2SCAN": {"vacuum_step_hafnia_less_silica_eV": -0.778, "slab_gap_eV": 4.148, "highest_filled_state_shares": {"O": 0.94, "Si": 0.0, "Hf": 0.03, "La": 0.03, "Zr": 0.0}, "lowest_empty_state_shares": {"O": 0.4, "Si": 0.0, "Hf": 0.52, "La": 0.04, "Zr": 0.04}, "threshold_shift_V": -0.249, "largest_force_left_eV_per_angstrom": 0.972, "dopants": {"La": {"effective_coordination_number": 5.2, "oxygen_bond_angstrom": 2.4, "share_of_its_oxygens_on_Si": 0.32, "share_of_its_oxygens_on_Hf": 0.68}, "Zr": {"effective_coordination_number": 4.54, "oxygen_bond_angstrom": 2.036, "share_of_its_oxygens_on_Si": 0.4, "share_of_its_oxygens_on_Hf": 0.5}}, "Si_O_Si_bridges": 42, "oxygens_on_one_Si": 12, "O_O_bonds": 0}, "structure_from_the_learned_potentials": {"cell_angstrom": [10.5, 10.5, 29.0], "elements": "O Si O Si O O O O O O Si O Si O O O O Si O Si O O O Si O O Si O O O O Si Si Si O O Si O Si O O O O O O O Si Si Si O Si O Si Si O Si O O O O Si O Si Si O O O O O O Si O O Hf O O O O O O O Hf O O Hf O O Hf Hf Hf Hf O O O O O Hf O O O O O Hf O Hf Hf Hf O Hf O Hf Hf O O O Hf O Hf Hf O O O O Hf O O O O O O Hf O O Hf O O Hf O O Hf Hf O O O La La O Zr O La O La O O O O O O O O O La Zr O La", "tags": "100011000101101101011011100110011111000111001110001001111000010000000100112112122211122211122211212112212121122112112112212212222112221121122211111111111111111111111", "positions_angstrom": [[1.683, 3.73, 9.589], [8.499, 0.38, 6.23], [6.005, 5.307, 7.822], [9.253, 5.872, 6.764], [6.945, 3.564, 9.766], [8.268, 7.914, 10.41], [2.183, 1.842, 8.01], [8.112, 10.235, 7.673], [0.698, 2.908, 6.09], [6.273, 9.027, 9.206], [9.8, 2.844, 6.937], [9.196, 5.444, 10.411], [1.058, 2.272, 9.095], [5.594, 0.103, 7.203], [3.496, 3.202, 11.663], [9.469, 2.546, 17.851], [1.512, 9.627, 7.679], [6.684, 8.323, 10.63], [10.091, 1.973, 8.274], [9.281, 6.898, 9.656], [4.39, 4.312, 9.624], [7.318, 10.379, 5.218], [6.569, 1.066, 9.475], [2.951, 4.192, 10.491], [5.559, 7.791, 19.334], [7.854, 5.862, 5.932], [1.434, 7.113, 5.915], [0.283, 7.431, 9.867], [2.547, 8.609, 9.677], [1.994, 0.681, 5.65], [9.397, 4.352, 7.303], [1.196, 8.517, 10.607], [10.227, 0.799, 11.29], [3.451, 2.841, 13.28], [10.379, 5.377, 17.98], [1.75, 7.979, 12.027], [5.011, 2.874, 6.015], [5.503, 6.865, 5.714], [4.252, 7.87, 5.722], [6.55, 9.458, 11.804], [0.139, 9.715, 11.011], [0.954, 1.508, 10.498], [9.069, 6.907, 8.028], [4.816, 9.271, 5.006], [0.05, 6.228, 12.521], [2.519, 5.56, 11.273], [4.597, 4.597, 15.581], [2.5, 8.381, 8.071], [2.096, 2.129, 6.406], [8.59, 2.023, 6.207], [1.71, 6.394, 12.47], [5.71, 4.23, 5.434], [5.738, 3.947, 8.698], [9.385, 5.162, 12.046], [3.152, 4.475, 16.312], [7.376, 2.068, 10.439], [9.915, 3.697, 12.444], [1.685, 7.072, 7.535], [0.053, 6.23, 5.797], [9.991, 10.393, 5.924], [1.025, 9.971, 6.149], [5.866, 6.994, 11.025], [6.66, 10.376, 8.385], [6.28, 5.552, 6.221], [3.852, 8.416, 7.189], [5.303, 1.534, 5.133], [3.381, 3.003, 5.98], [5.571, 2.79, 7.559], [1.128, 8.597, 5.32], [10.128, 0.879, 12.892], [5.718, 0.02, 5.58], [2.946, 6.941, 5.23], [4.361, 4.101, 13.93], [9.286, 0.983, 16.52], [6.447, 9.202, 22.174], [8.1, 10.235, 20.367], [1.216, 8.54, 17.033], [6.445, 3.955, 22.175], [1.354, 7.626, 19.896], [8.198, 3.629, 23.986], [8.197, 8.88, 23.987], [4.695, 5.069, 22.469], [8.71, 2.399, 15.216], [2.359, 10.496, 18.24], [8.493, 8.05, 17.058], [9.946, 9.203, 22.17], [1.204, 1.187, 23.934], [8.196, 10.318, 22.46], [2.346, 10.053, 16.138], [2.901, 1.144, 19.867], [10.466, 2.706, 14.106], [9.949, 1.228, 21.979], [4.698, 1.187, 23.933], [2.943, 3.956, 22.176], [4.669, 5.32, 20.36], [1.373, 5.136, 20.293], [4.697, 10.317, 22.461], [4.253, 2.476, 19.446], [1.194, 3.627, 23.994], [6.694, 9.129, 17.475], [8.33, 5.592, 20.312], [6.446, 6.479, 21.984], [2.946, 7.733, 23.565], [6.509, 1.092, 18.539], [2.945, 2.48, 23.561], [6.493, 5.973, 19.631], [9.946, 2.482, 23.562], [5.778, 3.586, 16.04], [0.767, 9.234, 18.844], [1.192, 8.88, 23.988], [1.196, 5.068, 22.468], [9.833, 1.555, 19.792], [6.573, 4.151, 18.789], [2.948, 1.233, 21.973], [4.29, 1.453, 13.402], [2.931, 6.312, 19.885], [4.692, 3.627, 23.989], [10.181, 6.24, 19.732], [6.415, 9.737, 19.481], [9.949, 3.952, 22.175], [8.189, 1.19, 23.931], [8.268, 2.599, 20.31], [1.202, 6.44, 23.937], [1.195, 10.319, 22.46], [9.507, 7.946, 18.775], [2.951, 6.483, 21.981], [2.944, 9.207, 22.179], [9.946, 6.479, 21.984], [8.198, 6.439, 23.939], [1.073, 10.486, 20.428], [6.322, 2.546, 19.892], [6.444, 1.23, 21.975], [4.697, 8.877, 23.987], [6.447, 7.731, 23.566], [8.931, 9.616, 15.803], [0.577, 1.165, 15.78], [9.946, 7.735, 23.563], [3.424, 6.751, 17.995], [1.959, 2.75, 13.79], [6.444, 2.482, 23.559], [8.198, 5.069, 22.466], [4.696, 6.436, 23.943], [9.402, 6.95, 15.695], [9.814, 0.083, 18.328], [1.646, 2.936, 17.183], [1.358, 6.307, 16.044], [8.859, 1.429, 10.615], [5.077, 7.604, 17.145], [1.229, 2.341, 19.462], [5.924, 5.047, 12.052], [2.259, 6.18, 13.924], [8.477, 4.412, 16.759], [7.955, 5.43, 12.745], [4.147, 9.152, 16.266], [5.078, 6.167, 15.654], [6.659, 0.369, 14.606], [6.726, 2.224, 11.913], [7.145, 6.529, 17.628], [1.467, 9.242, 14.532], [4.668, 10.383, 20.317], [0.224, 4.117, 15.536], [5.438, 1.249, 16.38], [6.016, 0.572, 12.887], [3.235, 1.398, 16.194], [10.048, 8.919, 13.843]]}, "structure_after_r2SCAN": {"cell_angstrom": [10.5, 10.5, 29.0], "elements": "O Si O Si O O O O O O Si O Si O O O O Si O Si O O O Si O O Si O O O O Si Si Si O O Si O Si O O O O O O O Si Si Si O Si O Si Si O Si O O O O Si O Si Si O O O O O O Si O O Hf O O O O O O O Hf O O Hf O O Hf Hf Hf Hf O O O O O Hf O O O O O Hf O Hf Hf Hf O Hf O Hf Hf O O O Hf O Hf Hf O O O O Hf O O O O O O Hf O O Hf O O Hf O O Hf Hf O O O La La O Zr O La O La O O O O O O O O O La Zr O La", "tags": "100011000101101101011011100110011111000111001110001001111000010000000100112112122211122211122211212112212121122112112112212212222112221121122211111111111111111111111", "positions_angstrom": [[1.655, 3.721, 9.575], [8.499, 0.38, 6.23], [6.005, 5.307, 7.822], [9.253, 5.872, 6.764], [6.92, 3.534, 9.78], [8.34, 7.88, 10.412], [2.183, 1.842, 8.01], [8.112, 10.235, 7.673], [0.698, 2.908, 6.09], [6.335, 9.042, 9.255], [9.8, 2.844, 6.937], [9.16, 5.345, 10.326], [1.051, 2.26, 9.086], [5.594, 0.103, 7.203], [3.501, 2.938, 11.465], [9.689, 2.033, 17.578], [1.512, 9.627, 7.679], [6.782, 8.355, 10.679], [10.091, 1.973, 8.274], [9.289, 6.825, 9.649], [4.377, 4.299, 9.555], [7.318, 10.379, 5.218], [6.494, 1.079, 9.446], [2.991, 4.077, 10.436], [5.874, 7.317, 19.134], [7.854, 5.862, 5.932], [1.434, 7.113, 5.915], [0.332, 7.246, 9.837], [2.575, 8.544, 9.666], [1.994, 0.681, 5.65], [9.397, 4.352, 7.303], [1.198, 8.388, 10.528], [10.177, 0.653, 11.092], [3.507, 2.587, 13.076], [10.768, 4.783, 17.749], [1.713, 7.842, 11.958], [5.011, 2.874, 6.015], [5.503, 6.865, 5.714], [4.252, 7.87, 5.722], [6.746, 9.468, 11.88], [0.17, 9.606, 10.811], [0.938, 1.439, 10.446], [9.069, 6.907, 8.028], [4.816, 9.271, 5.006], [0.182, 5.894, 12.405], [2.67, 5.436, 11.272], [4.678, 4.402, 15.273], [2.5, 8.381, 8.071], [2.096, 2.129, 6.406], [8.59, 2.023, 6.207], [1.766, 6.248, 12.384], [5.71, 4.23, 5.434], [5.738, 3.947, 8.698], [9.44, 4.949, 11.92], [3.334, 4.115, 16.125], [7.355, 2.012, 10.428], [9.882, 3.43, 12.191], [1.685, 7.072, 7.535], [0.053, 6.23, 5.797], [9.991, 10.393, 5.924], [1.025, 9.971, 6.149], [5.929, 7.043, 11.058], [6.66, 10.376, 8.385], [6.28, 5.552, 6.221], [3.852, 8.416, 7.189], [5.303, 1.534, 5.133], [3.381, 3.003, 5.98], [5.571, 2.79, 7.559], [1.128, 8.597, 5.32], [10.066, 0.671, 12.691], [5.718, 0.02, 5.58], [2.946, 6.941, 5.23], [4.341, 3.92, 13.679], [9.158, 0.625, 16.199], [6.827, 8.699, 21.822], [8.545, 9.769, 20.028], [1.393, 8.348, 16.344], [6.825, 3.452, 21.823], [1.696, 7.138, 19.435], [8.578, 3.126, 23.634], [8.577, 8.377, 23.634], [5.075, 4.566, 22.116], [8.756, 2.232, 14.993], [2.919, 9.73, 18.045], [8.775, 7.653, 16.76], [10.326, 8.7, 21.818], [1.584, 0.684, 23.581], [8.576, 9.815, 22.108], [2.973, 9.658, 15.871], [3.256, 0.621, 19.492], [10.492, 2.433, 13.864], [10.329, 0.725, 21.627], [5.078, 0.684, 23.581], [3.323, 3.453, 21.824], [5.006, 4.79, 20.004], [1.769, 4.672, 19.973], [5.078, 9.814, 22.109], [4.632, 1.875, 18.906], [1.574, 3.124, 23.641], [7.039, 8.651, 17.303], [8.665, 5.134, 19.95], [6.826, 5.976, 21.632], [3.326, 7.23, 23.213], [7.015, 0.637, 18.266], [3.326, 1.977, 23.208], [6.813, 5.481, 19.292], [10.327, 1.979, 23.209], [5.982, 3.542, 15.685], [1.13, 8.77, 18.393], [1.572, 8.377, 23.635], [1.576, 4.564, 22.116], [10.145, 0.963, 19.43], [6.897, 3.607, 18.484], [3.329, 0.73, 21.621], [4.464, 1.303, 13.326], [3.305, 5.869, 19.549], [5.072, 3.124, 23.637], [10.549, 5.755, 19.421], [6.796, 9.245, 19.225], [10.329, 3.449, 21.822], [8.569, 0.687, 23.578], [8.676, 2.139, 20.075], [1.582, 5.936, 23.585], [1.575, 9.816, 22.108], [9.894, 7.42, 18.382], [3.331, 5.98, 21.629], [3.325, 8.704, 21.826], [10.326, 5.976, 21.631], [8.578, 5.936, 23.587], [1.359, 9.941, 20.043], [6.788, 2.035, 19.683], [6.824, 0.726, 21.622], [5.078, 8.374, 23.634], [6.827, 7.228, 23.213], [9.121, 9.182, 15.504], [0.41, 0.796, 15.314], [10.327, 7.232, 23.21], [3.731, 6.426, 17.674], [2.02, 2.458, 13.593], [6.824, 1.979, 23.206], [8.578, 4.566, 22.114], [5.076, 5.933, 23.591], [9.572, 6.339, 15.608], [10.164, -0.41, 17.863], [1.607, 2.544, 16.881], [1.526, 5.885, 15.928], [8.811, 1.267, 10.448], [5.406, 7.216, 16.865], [1.553, 1.758, 19.097], [5.994, 5.101, 12.097], [2.352, 6.196, 13.836], [8.674, 4.108, 16.435], [8.072, 5.273, 12.706], [4.705, 8.812, 15.942], [5.138, 5.965, 15.232], [6.859, 0.42, 14.881], [6.849, 2.156, 11.948], [7.329, 6.088, 17.312], [2.377, 9.622, 13.996], [5.067, 9.944, 19.999], [0.344, 3.833, 15.237], [5.515, 1.499, 16.569], [6.282, 0.531, 13.089], [3.326, 1.103, 16.19], [10.828, 9.118, 13.867]]}, "run_times": ["melt and quench of 2 cells with the learned potential PET-MAD, 64 runs (165 atoms): 2,070 to 5,464 s each on 4 vCPUs (AMD EPYC, Intel Xeon).", "r²SCAN relaxation, 128 runs (165 atoms): 116 to 907 s each on 16 vCPUs (AMD EPYC, Intel Xeon).", "HSE06 single point, 4 runs (165 atoms): 551 to 879 s each on 16 vCPUs (AMD EPYC, Intel Xeon)."]}